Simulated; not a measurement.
{"formula": "Sr5SeS4", "space_group": "C2/m", "property": "point defect", "of": {"defect": "Cl on S's site", "site": ["S", "4i", 0.4008, 0, 0.0996]}, "method": {"name": "HSE06 supercell at one k-point, with the atoms held where r²SCAN+rVV10 left them after a search in PBEsol, and corrected for its size", "program": "VASP 6.6.1, with our DFT code for the band gap and the permittivities, and pydefect 0.10.1 for the correction"}, "notes": ["Charges from +1 to −1 were calculated, in a supercell of 50 atoms whose images lie 10.5 Å apart. There, at one mean-value k-point, away from Γ, VASP relaxed eleven defect structures with PBEsol, and then, with r²SCAN+rVV10, the best at each charge that the defect held. A relaxation stops, often at its first step in the second functional, once it is predicted to gain under 4 meV more in the first or 8 meV in the second, and that gain is counted. One that runs out of steps may have up to 50 meV left. The size correction (after Kumagai and Oba) uses a static permittivity of 10.3. Of two sites it is on the one that is lowest at a charge of +1, by 0.01 eV in PBEsol. Its other charges were started only there, and on another site its levels may differ.", "Only the nearest neighbours are listed, so longer bonds may be left out.", "The remaining notes are on the crystal's structure and ground state.", "The gap in r²SCAN+rVV10 is typically 20 to 30% too narrow, by our tests."], "caution": "Some of these results are doubtful; see the notes after them.", "values": {"host_band_gap_eV": 3.29, "stable_charges": [1, 0], "further_charges_may_be_stable": true, "transition_levels": [{"charges": "+1/0", "above_valence_band_eV": 3.24, "below_conduction_band_eV": 0.05, "kind": "shallow donor"}]}, "structure": {"cell": {"a": 14.216, "b": 4.285, "c": 10.502, "beta": 119.5}, "sites": [["Sr", "2a", 0, 0, 0], ["Sr", "4i", 0.2019, 0, 0.8045], ["Sr", "4i", 0.3969, 0, 0.6034], ["Se", "2c", 0, 0, 0.5], ["S", "4i", 0.2007, 0, 0.2981], ["S", "4i", 0.4008, 0, 0.0996]], "relaxed_in": "r²SCAN+rVV10", "starting_structure": "a calculated one from the Alexandria database"}, "ground_state": {"method": "r²SCAN+rVV10", "program": "our DFT code", "energy_above_hull_meV_per_atom": 5, "magnetic_order": "none"}, "notes_on_the_results": {"notes": ["VASP then ran HSE06 on two of the defect's structures and on the perfect cell, with the atoms held. Those are the states that were stable in r²SCAN or might become so, and the hybrid hasn't tested any other charge. The valence-band top is the perfect cell's highest level, moved by r²SCAN's step from its k-point to the true top, and the gap of 3.3 eV is HSE06's by our DFT code.", "As the Fermi level rises through the gap, the defect's charge goes from +1 to 0. (+1/0) is shallow: no deeper state of its electron was found, and a hydrogen-like model with a calculated band mass of 0.41 free-electron masses binds it by roughly 0.052 eV. No negative state was found to be stable in the gap.", "Counting from the valence-band top, the study from r²SCAN+rVV10's energies, in the same gap, has (+1/0) shallow, about 0.052 eV from the conduction-band bottom by a hydrogen-like model.", "At a charge of +1, it has 6 Sr at 3.09 to 3.16 Å, where S had 6 Sr at 3.00 to 3.03 Å.", "In HSE06 some of the charge is in a band at a charge of 0, so that state is left out.", "At a charge of −1 the extra electrons spread widely from each of the search's usual starting structures that settled in PBEsol, whose conduction band lies too low. So four distorted starting structures were relaxed again at a k-point where that band lies 0.68 eV higher. None gave a settled structure with those electrons localised in the gap. A DX centre isn't ruled out.", "These further numbers aren't settled. A state at a charge of 0 isn't counted, since some of the charge is in a band. If it is counted, then by HSE06's own states, at +1 and 0, (+1/0) lies 0.01 eV below the conduction-band bottom. The energy of so spread an electron depends on the cell. At its one k-point, the perfect crystal's lowest empty level lies 0.26 eV above the conduction-band bottom, and the electron gains up to 0.09 eV by exchange with itself.", "A shallow level's depth isn't the hybrid's own, since the model takes its mass and permittivity from the study in r²SCAN. HSE06 often makes so wide a gap too narrow, by a few tenths of an eV or, in the widest, by over 2 eV, so levels may lie further from one edge or both than is given, and one just inside the true gap may be missed."], "on_the_method": {"known_error": "Twenty donors' levels were 0.13 eV from measured ones on average, but the eight deeper than 0.1 eV were 0.3 off and the worst 1.2."}}, "run_times": {"this_property": ["Our DFT code, r²SCAN single point, 2 runs (10 atoms): 6 s (36 k-points) and 16 s (144 k-points) on 4 vCPUs (AMD EPYC).", "Our DFT code, r²SCAN single point with band energies (10 atoms, 36 k-points, bands at 86 k-points): 8 s on 16 vCPUs (AMD EPYC).", "Our DFT code, r²SCAN single point with band energies (10 atoms, 36 k-points, bands at 33 k-points): 13 s on 4 vCPUs (AMD EPYC).", "Our DFT code, HSE06 single point with band energies (10 atoms, 36 k-points, bands at 1 k-point): 43 s on 16 vCPUs (Intel Xeon).", "Our DFT code, r²SCAN single point with band energies (10 atoms, 81 k-points, bands at 4 k-points): 12 s on 4 vCPUs (Intel Xeon).", "Our DFT code, r²SCAN DFPT Γ-point phonons, permittivity and Born charges with their ground state (10 atoms, 36 k-points, further k-points of its own for the field's response): 22 s on 16 vCPUs (Intel Xeon).", "pydefect, finite-size charge corrections, 11 runs: 2 to 3 s each on 4 vCPUs (AMD EPYC), summing to 27 s.", "Its runs, timed or not, include those on the perfect crystal, and the semilocal search for the defect's structures."]}}